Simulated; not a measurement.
{"formula": "Ac2CdOsO8", "space_group": "P-1", "property": "spin–orbit splittings at the band edges", "method": {"name": "r²SCAN with spin–orbit coupling", "program": "dft", "known_error": "In our tests on 11 semiconductors with no atom heavier than tellurium, r²SCAN's split-off energies were typically 5% under the measured ones (in Carrier and Wei, arXiv:cond-mat/0403409), while its gaps are usually too narrow, and its spin splittings have had only one test against measurement (Sakano et al., arXiv:1205.3005)."}, "notes": ["The bands, and so the gap, were made self-consistent with spin–orbit coupling, with no atom moved.", "The crystal has an inversion, which with time reversal keeps every level twofold, so no band's spins are split.", "Coordinates of k are in the reciprocal axes of the conventional cell.", "The remaining notes are on the crystal's structure and ground state.", "The gap of an oxide of Zn, Cd, In or tetravalent Sn in r²SCAN is often half the real one."], "caution": "The crystal's structure or ground state is in some doubt; see the notes after the results.", "values": {"r²SCAN_gap_without_the_coupling_eV": 1.18, "r²SCAN_gap_with_the_coupling_eV": 1.12, "valence_top_at": "zone-boundary point k = (0, 0.5, −0.5)", "conduction_bottom_at": "zone-boundary point k = (0, 0.5, −0.5)", "valence_spin_splitting_meV": 0, "valence_spin_splitting_coefficient_α_eV_Å": 0, "conduction_spin_splitting_meV": 0, "conduction_spin_splitting_coefficient_α_eV_Å": 0}, "structure": {"cell": {"a": 4.29, "b": 5.504, "c": 7.36, "alpha": 94.51, "beta": 89.13, "gamma": 94.19}, "sites": [["Cd", "1a", 0, 0, 0], ["Ac", "2i", 0.308, 0.5086, 0.7547], ["Os", "1b", 0, 0, 0.5], ["O", "2i", 0.2212, 0.7846, 0.3539], ["O", "2i", 0.2385, 0.9626, 0.7042], ["O", "2i", 0.2277, 0.3371, 0.0559], ["O", "2i", 0.2594, 0.2691, 0.4434]], "relaxed_in": "r²SCAN", "starting_structure": "a calculated one from the Alexandria database"}, "ground_state": {"method": "r²SCAN", "program": "dft", "energy_above_hull_meV_per_atom": 29, "magnetic_order": "none"}, "notes_on_the_results": {"notes": ["Without the coupling, neither edge is a threefold level that lies clear of the other bands, so no split-off energy is given.", "The remaining notes are on the crystal's structure and ground state.", "The crystal's relaxation moved far from the starting structure."]}, "run_times": {"this_property": ["r²SCAN+SOC single point with band energies (12 atoms, 60 k-points, with a search for the band edges over many further k-points): 3.5 min on 16 vCPUs (AMD EPYC)."]}}